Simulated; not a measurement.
{"formula": "ZnSe", "space_group": "F-43m", "property": "the electronic and static permittivities, Born charges and optical vibrations at Γ", "method": {"name": "the dielectric response, starting from the crystal as relaxed in r²SCAN+D3", "program": "our DFT code", "run_in": "r²SCAN+D3", "as_run": ["Our DFT code calculated the response to a field and the vibrations at Γ by perturbation theory in r²SCAN+D3, for the relaxed crystal. The k-mesh may be coarse for the vibrations. It wasn't refined further, since a small error in their forces would change the static permittivity by under 4%."], "by_quantity": ["birefringence: r²SCAN+D3, of the electrons alone, at long wavelengths; in size", "refractive index: r²SCAN+D3, of the electrons alone, at long wavelengths"], "in_general": "Perturbation theory gives the electronic permittivity and, except in most magnets, the Born charges. Where it can't take the ground state's functional, another stands in. Harmonic vibrations give the ions' part. Against measurements, r²SCAN's electronic permittivity was typically 5% off (HSE06's 2%), at worst 31% high or 66% low, and the top frequency 3%. Across 120 crystals, r²SCAN's static permittivity was typically 4% off below 20, and 21% above. Our DFT code gives the electrons' response and force constants. A repeat uses VASP. Our own scripts take slopes where runs give only forces or Berry phases, impose symmetry and sum rules, find the modes, and apply Gonze and Lee's formulas."}, "caution": "Some of these results are doubtful; see the notes after them.", "values": {"electronic_permittivity": 6.39, "static_permittivity": 9.3, "refractive_index": 2.528, "birefringence": 0, "lowest_optical_vibration_at_Γ_in_cm⁻¹": 210, "highest_vibration_at_Γ_without_the_longitudinal_shift_in_cm⁻¹": 210, "highest_vibration_at_Γ_with_the_longitudinal_shift_in_cm⁻¹": 253}, "structure": {"cell": {"a": 5.635}, "sites": [["Zn", "4a", 0, 0, 0], ["Se", "4c", 0.25, 0.25, 0.25]], "relaxed_in": "r²SCAN+D3", "starting_structure": "a measured one from the Crystallography Open Database"}, "notes_on_the_results": {"notes": ["Our DFT code calculated the response to a field and the vibrations at Γ by perturbation theory in r²SCAN+D3, for the relaxed crystal. The k-mesh may be coarse for the vibrations. It wasn't refined further, since a small error in their forces would change the static permittivity by under 4%.", "Electronic permittivity ε∞, with the ions held: 6.39. Well below the gap and above the vibrations, the mean gives a refractive index of 2.528.", "Born charges in e, as means over directions: Zn +2.03, Se −2.03.", "Static permittivity, with the ions free and the cell held: 9.26. The ions' part comes from the vibration at 210 cm⁻¹, whose kinetic energy is 55% Zn and 45% Se.", "Optical vibrations at Γ, without the longitudinal shift, in cm⁻¹: 210* (×3). Those marked * are infrared-active. With the field that a long polar wave brings, the highest frequency in any direction is 253 cm⁻¹."]}, "run_times": {"this_calculation": ["Our DFT code, r²SCAN+D3 DFPT Γ-point phonons, permittivity and Born charges with their ground state (2 atoms, 7×7×7 k-mesh, 8×8×8 k-mesh for the field's response in a reduced basis): 30 s on 4 vCPUs (Intel Xeon)."]}}